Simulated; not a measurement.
{"formula": "Cr2(SO4)3", "space_group": "R-3", "property": "Raman spectrum", "method": {"name": "harmonic modes at Γ, from force constants by displacements in r²SCAN+U, and Raman tensors by perturbation theory in PBEsol, with Placzek's formula for a powder's areas at 532 nm and 300 K, off resonance", "program": "The DFT code, with our own scripts for the modes, their symmetries and their areas", "known_error": "In our tests on 11 magnets with a gap, ten of them with a U, half of 62 measured Raman lines were met within 1.2%, and nine in ten within 3.8%."}, "notes": ["Strongest means of largest area. Widths aren't calculated, and a narrow line may stand taller.", "At third order the DFT code takes a magnet only in a GGA without a U, whose gap is usually far too narrow, and the response may then be several times too large. So the lines' areas, the permittivity and any longitudinal frequency are unsettled, and nothing that rests on them counts as a value.", "Only a few kinds of bond are examined in naming a mode's motion, so it may also stretch others.", "Scattering by magnons is left out.", "The remaining notes are on the crystal's structure and ground state.", "In our tests on oxides, the gap in r²SCAN with a U missed measured ones by 0.5 eV on average, and was about as often too wide as too narrow.", "r²SCAN+U can choose the wrong magnetic order, or give one to a crystal that really has none."], "caution": "Some of these results are doubtful; see the notes after them.", "values": {"lines_allowed_by_symmetry": 34, "strongest_line_cm-1": null, "strongest_line_percent_of_area": null, "strongest_line_efficiency_1e-9_per_cm_per_sr": null, "total_efficiency_1e-9_per_cm_per_sr": null, "lines": [{"frequency_cm-1": 86, "symmetry": "Eg", "area_percent_of_strongest": null, "kinetic_energy_and_motion": "O 88%; turns SO₄ groups"}, {"frequency_cm-1": 130, "symmetry": "Ag", "area_percent_of_strongest": null, "kinetic_energy_and_motion": "O 81%, Cr 18%; turns SO₄ groups"}, {"frequency_cm-1": 131, "symmetry": "Eg", "area_percent_of_strongest": null, "kinetic_energy_and_motion": "O 74%, S 19%; shifts SO₄ groups"}, {"frequency_cm-1": 167, "symmetry": "Eg", "area_percent_of_strongest": null, "kinetic_energy_and_motion": "O 76%, Cr 17%; turns SO₄ groups"}, {"frequency_cm-1": 172, "symmetry": "Ag", "area_percent_of_strongest": null, "kinetic_energy_and_motion": "O 49%, Cr 28%, S 23%"}, {"frequency_cm-1": 178, "symmetry": "Ag", "area_percent_of_strongest": null, "kinetic_energy_and_motion": "O 67%, S 29%; shifts SO₄ groups"}, {"frequency_cm-1": 192, "symmetry": "Eg", "area_percent_of_strongest": null, "kinetic_energy_and_motion": "O 45%, Cr 32%, S 23%; shifts SO₄ groups"}, {"frequency_cm-1": 208, "symmetry": "Eg", "area_percent_of_strongest": null, "kinetic_energy_and_motion": "O 78%"}, {"frequency_cm-1": 211, "symmetry": "Ag", "area_percent_of_strongest": null, "kinetic_energy_and_motion": "O 84%; turns SO₄ groups"}, {"frequency_cm-1": 222, "symmetry": "Ag", "area_percent_of_strongest": null, "kinetic_energy_and_motion": "O 82%"}, {"frequency_cm-1": 278, "symmetry": "Ag", "area_percent_of_strongest": null, "kinetic_energy_and_motion": "Cr 58%, O 40%"}, {"frequency_cm-1": 283, "symmetry": "Eg", "area_percent_of_strongest": null, "kinetic_energy_and_motion": "O 83%"}, {"frequency_cm-1": 319, "symmetry": "Ag", "area_percent_of_strongest": null, "kinetic_energy_and_motion": "O 66%, Cr 18%, S 17%"}, {"frequency_cm-1": 337, "symmetry": "Eg", "area_percent_of_strongest": null, "kinetic_energy_and_motion": "O 50%, Cr 45%"}, {"frequency_cm-1": 349, "symmetry": "Ag", "area_percent_of_strongest": null, "kinetic_energy_and_motion": "O 51%, Cr 42%"}, {"frequency_cm-1": 359, "symmetry": "Eg", "area_percent_of_strongest": null, "kinetic_energy_and_motion": "Cr 57%, O 39%"}, {"frequency_cm-1": 456, "symmetry": "Eg", "area_percent_of_strongest": null, "kinetic_energy_and_motion": "O 94%; bends SO₄ groups"}, {"frequency_cm-1": 463, "symmetry": "Ag", "area_percent_of_strongest": null, "kinetic_energy_and_motion": "O 95%; bends SO₄ groups"}, {"frequency_cm-1": 471, "symmetry": "Ag", "area_percent_of_strongest": null, "kinetic_energy_and_motion": "O 97%; bends SO₄ groups"}, {"frequency_cm-1": 485, "symmetry": "Eg", "area_percent_of_strongest": null, "kinetic_energy_and_motion": "O 89%; bends SO₄ groups"}, {"frequency_cm-1": 593, "symmetry": "Eg", "area_percent_of_strongest": null, "kinetic_energy_and_motion": "O 68%, S 30%; bends SO₄ groups"}, {"frequency_cm-1": 601, "symmetry": "Ag", "area_percent_of_strongest": null, "kinetic_energy_and_motion": "O 73%, S 27%; bends SO₄ groups"}, {"frequency_cm-1": 628, "symmetry": "Eg", "area_percent_of_strongest": null, "kinetic_energy_and_motion": "O 72%, S 22%; bends SO₄ groups"}, {"frequency_cm-1": 630, "symmetry": "Ag", "area_percent_of_strongest": null, "kinetic_energy_and_motion": "O 69%, S 23%; bends SO₄ groups"}, {"frequency_cm-1": 663, "symmetry": "Eg", "area_percent_of_strongest": null, "kinetic_energy_and_motion": "O 69%, S 28%; bends SO₄ groups"}, {"frequency_cm-1": 688, "symmetry": "Ag", "area_percent_of_strongest": null, "kinetic_energy_and_motion": "O 70%, S 23%; bends SO₄ groups"}, {"frequency_cm-1": 1053, "symmetry": "Eg", "area_percent_of_strongest": null, "kinetic_energy_and_motion": "O 89%; stretches S–O"}, {"frequency_cm-1": 1067, "symmetry": "Ag", "area_percent_of_strongest": null, "kinetic_energy_and_motion": "O 89%; stretches S–O"}, {"frequency_cm-1": 1089, "symmetry": "Eg", "area_percent_of_strongest": null, "kinetic_energy_and_motion": "O 69%, S 31%; stretches S–O antisymmetrically"}, {"frequency_cm-1": 1098, "symmetry": "Ag", "area_percent_of_strongest": null, "kinetic_energy_and_motion": "O 67%, S 32%; stretches S–O antisymmetrically"}, {"frequency_cm-1": 1123, "symmetry": "Eg", "area_percent_of_strongest": null, "kinetic_energy_and_motion": "O 59%, S 40%; stretches S–O antisymmetrically"}, {"frequency_cm-1": 1129, "symmetry": "Ag", "area_percent_of_strongest": null, "kinetic_energy_and_motion": "O 58%, S 41%; stretches S–O antisymmetrically"}, {"frequency_cm-1": 1139, "symmetry": "Eg", "area_percent_of_strongest": null, "kinetic_energy_and_motion": "O 60%, S 40%; stretches S–O antisymmetrically"}, {"frequency_cm-1": 1263, "symmetry": "Ag", "area_percent_of_strongest": null, "kinetic_energy_and_motion": "O 60%, S 40%; stretches S–O antisymmetrically"}], "optical_modes_by_where_symmetry_allows_them": {"Raman": "17Ag + 17Eg", "infrared": "16Au + 16Eu"}, "mean_electronic_permittivity_in_PBEsol": null}, "structure": {"cell": {"a": 8.139, "c": 22.098}, "sites": [["Cr", "6c", 0, 0, 0.1439], ["Cr", "6c", 0, 0, 0.3484], ["S", "18f", 0.0023, 0.2907, 0.7493], ["O", "18f", 0.0086, 0.8022, 0.1926], ["O", "18f", 0.0373, 0.2071, 0.0889], ["O", "18f", 0.0865, 0.2268, 0.7018], ["O", "18f", 0.0869, 0.2293, 0.4]], "relaxed_in": "r²SCAN+U (U = 1 eV on Cr)", "starting_structure": "a measured one from the Crystallography Open Database"}, "ground_state": {"method": "r²SCAN+U", "program": "dft", "energy_above_hull_meV_per_atom": 0, "magnetic_order": "antiferromagnetic"}, "notes_on_the_results": {"notes": ["By the unsettled areas, the line of largest area, at 1139 cm⁻¹ and of symmetry Eg, has an efficiency of 313 × 10⁻⁹ per cm and steradian, and 21% of the area of all the lines. Together, they have 1525 × 10⁻⁹ per cm and steradian.", "The line at 1123 cm⁻¹ is 79% as strong as the strongest, so the calculation's error could make them change places.", "For the three strongest lines by the unsettled areas, the sites with at least 15% of the kinetic energy are: S (40%), O1 (37%) and O2 (16%) in the Eg line at 1139 cm⁻¹; S (40%) and O4 (30%) in the Eg line at 1123 cm⁻¹; S (40%), O1 (20%) and O2 (17%) in the Ag line at 1263 cm⁻¹. An element's sites are numbered in the structure's order.", "With a least direct gap of only 1.77 eV in PBEsol, the Raman strengths are rough, and in our test a gap of 1.2 eV gave ZnO the wrong strongest line. They grow fast as a gap narrows, so any error in the gap shows in them, and a laser of 2.33 eV that is near the real gap, or above it, gives other strengths, by resonance.", "A separate calculation of its harmonic spectrum, by frozen waves, found no imaginary mode at its own wavevectors."]}, "run_times": {"this_property": ["r²SCAN+U finite-difference Γ-point phonons with their ground state (34 atoms, 25 k-points, spin-polarised): 39 min on 16 vCPUs (AMD EPYC).", "PBEsol single point, 2 runs (34 atoms, 25 k-points, spin-polarised): 24 to 27 s each on 4 vCPUs (AMD EPYC).", "PBEsol single point (34 atoms, 98 k-points, spin-polarised): 20 s on 16 vCPUs (AMD EPYC).", "PBEsol DFPT Raman tensors and χ⁽²⁾ with their ground state (34 atoms, 3×3×3 k-mesh, 4×4×4 k-mesh for the field's response in a reduced basis, spin-polarised): 26 min on 16 vCPUs (AMD EPYC).", "PBEsol single point with band energies, 2 runs (34 atoms, 98 k-points, spin-polarised): 41 s (bands at 45 k-points) and 45 s (bands at 59 k-points) on 16 vCPUs (AMD EPYC).", "Together these used 18 vCPU-hours."]}}